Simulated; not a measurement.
{"formula": "Pt2Te3", "space_group": "R-3m", "property": "electron–phonon coupling and superconductivity", "method": {"name": "Harmonic phonons and their coupling to the electrons by linear response in r²SCAN, without spin–orbit coupling, and then the isotropic Eliashberg equations, with an assumed μ* of 0.13, the conventional value (arXiv:cond-mat/9604124), which we take at the phonons' root mean square energy", "program": "dft", "known_error": "In our tests on 39 superconductors it gave 0.3 to 5.5 times the measured transition temperature, and typically 1.3 times, on 20 its λ was typically 1.5 times the value inferred from experiment, and a few metals that hardly superconduct, or don't, got transitions of up to 12 K."}, "notes": ["The mesh of phonons stands for a supercell 16 Å wide. The electrons' smearing of 0.4 eV, with which the phonons were calculated, can hide a weak charge-density wave. For the sums over the Fermi surface, the phonons and their coupling were interpolated onto a much denser mesh.", "Spin–orbit coupling is left out, which may matter with Pt.", "A transition temperature of zero means that none was found down to 0.1 K."], "values": {"electron_phonon_coupling_lambda": 0.26, "lambda_by_the_element_that_moves": {"Pt": 0.12, "Te": 0.14}, "three_lowest_branches_share_of_lambda_percent": 26, "most_strongly_coupled_share_of_the_zone_that_gives_half_of_lambda_percent": 40, "superconducting_temperature_K": 0.0, "superconducting_temperature_at_other_mu_star_K": {"0.10": 0, "0.16": 0}, "superconducting_temperature_anisotropic_K": 0.0, "sommerfeld_coefficient_with_phonon_enhancement_mJ_per_K2_per_mol_of_formula_units": 4.1, "states_of_both_spins_at_fermi_level_per_eV_per_atom": 0.27, "plasma_energy_eV": 3.2, "root_mean_square_fermi_speed_1e6_m_per_s": 0.6, "coupling_weighted_logarithmic_mean_phonon_energy_meV": 10, "coupling_weighted_root_mean_square_phonon_energy_meV": 13, "lambda_times_mean_square_phonon_energy_meV2": 45, "phonon_energy_below_which_half_of_lambda_lies_meV": 11, "highest_phonon_energy_meV": 22}, "structure": {"cell": {"a": 4.012, "c": 51.682}, "sites": [["Pt", "6c", 0, 0, 0.0514], ["Pt", "6c", 0, 0, 0.1526], ["Te", "6c", 0, 0, 0.255], ["Te", "6c", 0, 0, 0.3585], ["Te", "6c", 0, 0, 0.4626]], "relaxed_in": "r²SCAN+rVV10", "starting_structure": "a calculated one from the Materials Project"}, "ground_state": {"method": "r²SCAN+rVV10", "program": "dft", "energy_above_hull_meV_per_atom": 0, "magnetic_order": "none"}, "notes_on_the_results": {"notes": ["The values aren't for the structure given, but for the one to which it relaxes again in r²SCAN without dispersion forces, where its volume is 3.4% larger and its cell's proportions change by 3%.", "With an eighth of the points on the mesh for the Fermi surface, λ comes out 2% higher. The full mesh's density of states is within 3% of the converged one. The phonons' own mesh wasn't refined. At q = (0, 0, 1.5) and q = (0.5, 0, 0.5) in the reciprocal axes of the cell that is given, where a distortion would double the primitive cell, the phonons are merely interpolated, so an instability there could be missed.", "The remaining notes are on the crystal's structure and ground state.", "The crystal's relaxation began in space group C2/m with 10 atoms in the primitive cell, and ended within 0.03 Å of the higher symmetry of space group R-3m."]}, "run_times": {"this_property": ["r²SCAN single point (10 atoms, 49 k-points): 6 s on 4 vCPUs (Intel Xeon).", "r²SCAN relaxation, 2 runs (10 atoms): 11 s (196 k-points, 6 steps) and 17 s (400 k-points, 4 steps) on 16 vCPUs (Intel Xeon).", "r²SCAN DFPT electron–phonon coupling with its ground state, Boltzmann resistivity and Eliashberg equations (10 atoms, 128 k-points, 16-point q-mesh, 3,456-point fine k- and q-mesh): 22 min on 60 vCPUs (Intel Xeon).", "Together these used 23 vCPU-hours."]}}